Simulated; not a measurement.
{"formula": "Sr3CuRhO6", "space_group": "C2/c", "property": "surface energy and band edges", "of": {"face": "(0 1 0)", "termination": "Sr2O2, with Sr at 0.28 Å beneath it as cut"}, "method": {"name": "r²SCAN on a slab, with HSE06 for the band edges that are marked so", "program": "dft", "known_error": "Magnets with a gap are untested, and on ten faces of other crystals ionisation energies were on average 0.8 eV too low in r²SCAN and 0.4 eV off in HSE06, and up to 1.7 and 1.1 too low."}, "notes": ["The slab was started in the crystal's magnetic order, and no other was tried at the face.", "The moments are sizes, for each element's outermost atoms, however deep those lie. Each is within a sphere whose radius is about 0.4 of its atom's shortest bond, so a change in that bond at the face changes the value by that alone.", "The cut breaks 25.9 Sr–O (2.48 to 2.80 Å) bonds per nm², for the two new faces together.", "The slab's atoms weren't shaken in DFT, so any distortion that orders the orbitals at the face may have been missed. In our tests with a U on six faces whose ions have a choice of orbitals, shaking lowered two surface energies, by 12 and 23%.", "The slab is bare and stoichiometric. A learned potential (PET-OMat) chose its cut and starting positions, from which r²SCAN relaxed it, with its middle held. A reconstruction may have been missed.", "The remaining notes are on the crystal's structure and ground state.", "r²SCAN can choose the wrong magnetic order, or give one to a crystal that really has none."], "caution": "The crystal's structure or ground state is in some doubt; see the notes after the results.", "structure": {"cell": {"a": 9.214, "b": 9.7, "c": 6.709, "beta": 91.97}, "sites": [["Sr", "4e", 0, 0.1044, 0.25], ["Sr", "8f", 0.1869, 0.4249, 0.3759], ["Cu", "4e", 0, 0.6907, 0.25], ["Rh", "4c", 0.25, 0.25, 0], ["O", "8f", 0.0574, 0.3403, 0.0355], ["O", "8f", 0.1447, 0.0766, 0.9295], ["O", "8f", 0.211, 0.3167, 0.7139]], "relaxed_in": "r²SCAN", "starting_structure": "a calculated one from the Materials Project", "slab": {"atoms": 110, "thickness_A": 24.3, "surface_cell": {"a": 6.71, "b": 9.21, "gamma": 88.0}}}, "values": {"surface_energy_J_per_m2": 1.07, "ionisation_energy_eV": 2.81, "electron_affinity_eV": 2.62, "ionisation_energy_hse06_eV": 3.73, "electron_affinity_hse06_eV": 2.22, "gap_at_face_eV": 0.2, "tensile_surface_stress_averaged_over_directions_N_per_m": 1.9, "outer_atoms_move_out_from_slab_middle_A": {"Sr": -0.15, "O": 0.0}, "moment_within_spheres_of_topmost_atoms_μB": {"Cu": 0.65, "Rh": 0.45}, "their_moment_within_spheres_in_the_crystal_μB": {"Cu": 0.59, "Rh": 0.49}}, "ground_state": {"method": "r²SCAN", "program": "dft", "energy_above_hull_meV_per_atom": 0, "magnetic_order": "ferrimagnetic"}, "notes_on_the_results": {"notes": ["The remaining notes are on the crystal's structure and ground state.", "Without a U, the gap in r²SCAN of a compound with moments on an open d shell can be several times too narrow.", "The ground state leaves out spin–orbit coupling, which is strong on Rh, and can change or remove the moments, and with them the order and any gap."]}, "run_times": {"this_property": ["The learned potential PET-OMat, first guess at the structure, which DFT may not use (22 atoms): 7 s on 4 vCPUs (Intel Xeon).", "The learned potential PET-OMat, screening and relaxations of candidate slabs, 3 runs (at most 96 atoms): from 49 s (1 face) to 5.3 min (15 faces) on 16 vCPUs, summing to 8.1 min.", "r²SCAN relaxation in a fixed cell, 7 runs (spin-polarised, cell with vacuum): from 2.5 min (66 atoms, 12 k-points, 5 steps) to 4.6 min (110 atoms, 12 k-points, 4 steps) on 16 vCPUs, summing to 26 min.", "r²SCAN single point, 14 runs (spin-polarised): from 31 s (22 atoms, 120 k-points) to 8.4 min (44 atoms, 81 k-points, cell with vacuum) on 16 vCPUs, summing to 38 min.", "r²SCAN single point with band energies, 4 runs (spin-polarised): from 17 s (22 atoms, 75 k-points, bands at 1 k-point) to 13 min (66 atoms, 81 k-points, bands at 20 k-points, cell with vacuum) on 16 vCPUs (Intel Xeon), summing to 26 min.", "r²SCAN single point with band energies (22 atoms, 3×3×3 k-mesh, bands at 1 k-point, spin-polarised): 18 s on 4 vCPUs (Intel Xeon).", "HSE06 single point with band energies (22 atoms, 3×3×3 k-mesh, bands at 5 k-points, spin-polarised): 82 s on 16 vCPUs (AMD EPYC).", "HSE06 single point, 3 runs (spin-polarised, cell with vacuum): from 10 min (66 atoms, 6 k-points) to 16 min (44 atoms, 9 k-points) on 16 vCPUs (Intel Xeon), summing to 42 min.", "Together these used 38 vCPU-hours.", "These runs were for 3 cuts of its faces together."]}}